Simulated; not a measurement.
{"material": "amorphous SiO₂/largely crystalline HfO₂ with an oxide layer of 50% Hg and 50% Yb", "family": "dipole layers between amorphous silica and largely crystalline hafnia", "design": {"dopant": "Yb", "codopant": "Hg", "share": 50}, "added_cations_1e14_per_cm2": {"Hg": 3.63, "Yb": 3.63}, "method": "Learned potentials made this structure. NEP89 quenched the two films, and PET-MAD relaxed them, and then, with every mass set to 25 u, melted the middle of the stack at 5000 K, held it at 3200 K for 4.5 ps, cooled it to 1400 K in 9 ps and then to 100 K, and relaxed it. r²SCAN in VASP at 420 eV (PAW, Γ point, dipole correction) then relaxed it for up to 12 steps, towards 0.12 eV/Å. Atoms tagged 0 stayed where the potentials put them, and those tagged 2 moved as one body. A threshold shift is the vacuum step of a blank, which is the same stack with a layer of HfO₂, less this stack's. The learned potential is poor for open 4f shells, so it melted Lu in place of Yb, and only the DFT relaxation tells the two apart. There Yb is trivalent, with its 4f electrons held in the core, so their levels are left out of the gap. Our DFT code has no PAW file of Eu, Gd or Yb with 4f in the core, so VASP calculated these cells. The undoped ones are our DFT code's.", "check_against_measurements": "This method missed its check: for six elements, differences between mean shifts were 0.32 V off, where 0.25 was allowed and predicting no change gives 0.44. That supports a large change's direction, and not its size. The other quantities are unchecked. No measured shift was compared for Hg. No measured shift was compared for Yb.", "limits": "There is no silicon channel, gate metal or fixed charge, and the layer was put at the interface by hand. The potentials have no explicit long-range electrostatics. PET-MAD's energies favour large dipoles more than r²SCAN's do, so it probably exaggerates differences between layers. The slab's free faces can set its gap. The melt's height is fixed by an assumed volume for each oxide, which the added thickness mostly repeats.", "note": "This is one small glass. Its step scatters from glass to glass by 0.6 to 1.2 V, depending on the layer, so only the mean of many is a prediction. A state's shares are of its weight inside VASP's PAW spheres, and another division would give other shares.", "zero_of_the_shifts": "The blank only adds HfO₂ to HfO₂, which should shift nothing, yet its vacuum step lies 0.26 ± 0.05 V from that of the stack with no layer, for an unknown cause. So the zero of these shifts is unsure by about that much, and those from the blank were mostly more negative than the measured ones.", "left_out_of_the_mean_because": "the gap was under 0.2 eV", "r2SCAN": {"vacuum_step_hafnia_less_silica_eV": -1.289, "slab_gap_eV": 0.032, "highest_filled_state_shares": {"O": 0.94, "Si": 0.0, "Hf": 0.04, "Hg": 0.0, "Yb": 0.01}, "lowest_empty_state_shares": {"O": 0.89, "Si": 0.0, "Hf": 0.04, "Hg": 0.01, "Yb": 0.07}, "threshold_shift_V": 0.262, "largest_force_left_eV_per_angstrom": 0.411, "dopants": {"Hg": {"effective_coordination_number": 1.66, "oxygen_bond_angstrom": 2.107, "share_of_its_oxygens_on_Si": 0.17, "share_of_its_oxygens_on_Hf": 0.67}, "Yb": {"effective_coordination_number": 5.0, "oxygen_bond_angstrom": 2.195, "share_of_its_oxygens_on_Si": 0.25, "share_of_its_oxygens_on_Hf": 0.69}}, "Si_O_Si_bridges": 45, "oxygens_on_one_Si": 6, "O_O_bonds": 0}, "structure_from_the_learned_potentials": {"cell_angstrom": [10.5, 10.5, 29.0], "elements": "O Si O Si O O O O O O Si O Si O O O O Si O Si O O O Si O O Si O O O O Si Si Si O O Si O Si O O O O O O O Si Si Si O Si O Si Si O Si O O O O Si O Si Si O O O O O O Si O O Hf O O O O O O O Hf O O Hf O O Hf Hf Hf Hf O O O O O Hf O O O O O Hf O Hf Hf Hf O Hf O Hf Hf O O O Hf O Hf Hf O O O O Hf O O O O O O Hf O O Hf O O Hf O O Hf Hf O O O Hg O O O Yb O O O O Yb Yb Hg O O Yb O Hg Hg", "tags": "100011000101101101011011100110011111000111001110001001111000010000000100112112122211122211122211212112212121122112112112212212222112221121122211111111111111111111", "positions_angstrom": [[1.127, 2.995, 10.38], [8.499, 0.38, 6.412], [6.005, 5.307, 8.004], [9.253, 5.872, 6.947], [7.085, 2.031, 12.012], [6.976, 3.711, 9.894], [2.183, 1.842, 8.193], [8.112, 10.235, 7.855], [0.698, 2.908, 6.272], [6.342, 8.93, 9.171], [9.8, 2.844, 7.12], [9.894, 6.117, 10.745], [0.978, 1.793, 9.313], [5.594, 0.103, 7.386], [3.026, 3.559, 12.061], [9.439, 0.243, 11.894], [1.512, 9.627, 7.861], [6.573, 8.424, 10.672], [10.091, 1.973, 8.456], [9.238, 7.302, 9.831], [4.382, 4.046, 9.749], [7.318, 10.379, 5.4], [6.433, 0.94, 9.76], [4.107, 4.473, 11.3], [6.681, 9.717, 11.683], [7.854, 5.862, 6.115], [1.434, 7.113, 6.098], [1.031, 9.18, 12.036], [2.935, 8.174, 9.798], [1.994, 0.681, 5.832], [9.397, 4.352, 7.486], [2.054, 8.638, 13.166], [0.012, 9.929, 11.039], [1.416, 3.255, 11.97], [2.447, 9.787, 14.258], [5.333, 7.476, 10.984], [5.011, 2.874, 6.197], [5.503, 6.865, 5.897], [4.252, 7.87, 5.905], [7.829, 7.441, 10.636], [3.449, 8.312, 12.401], [0.914, 0.412, 10.105], [9.069, 6.907, 8.21], [4.816, 9.271, 5.189], [9.97, 8.735, 10.005], [3.392, 5.923, 11.233], [6.985, 3.602, 11.518], [2.5, 8.381, 8.253], [2.096, 2.129, 6.588], [8.59, 2.023, 6.39], [3.728, 7.488, 11.056], [5.71, 4.23, 5.616], [5.738, 3.947, 8.88], [9.615, 5.35, 12.172], [8.32, 4.296, 12.096], [6.205, 0.777, 11.379], [0.466, 4.501, 12.421], [1.685, 7.072, 7.717], [0.053, 6.23, 5.979], [9.991, 10.393, 6.106], [1.025, 9.971, 6.331], [5.581, 4.296, 12.031], [6.66, 10.376, 8.568], [6.28, 5.552, 6.403], [3.852, 8.416, 7.372], [5.303, 1.534, 5.315], [3.381, 3.003, 6.163], [5.571, 2.79, 7.742], [1.128, 8.597, 5.503], [3.278, 1.367, 15.704], [5.718, 0.02, 5.762], [2.946, 6.941, 5.412], [2.344, 9.799, 17.598], [6.895, 4.028, 18.678], [6.432, 9.216, 21.991], [9.189, 6.206, 13.493], [1.103, 10.394, 20.179], [6.429, 3.97, 21.993], [8.298, 4.828, 19.927], [8.182, 3.643, 23.804], [8.182, 8.895, 23.804], [4.68, 5.084, 22.286], [5.962, 5.873, 15.064], [1.331, 4.601, 20.065], [9.889, 9.856, 19.326], [9.93, 9.218, 21.988], [1.188, 1.201, 23.751], [8.18, 10.332, 22.278], [10.159, 4.814, 18.902], [4.354, 2.006, 17.275], [1.638, 7.576, 17.806], [9.934, 1.243, 21.797], [4.682, 1.201, 23.75], [2.928, 3.971, 21.993], [0.716, 5.741, 17.459], [8.098, 1.534, 15.294], [4.682, 10.331, 22.279], [5.374, 2.707, 19.347], [1.179, 3.641, 23.811], [0.162, 3.164, 18.05], [8.082, 10.278, 20.092], [6.431, 6.494, 21.801], [2.93, 7.747, 23.383], [6.156, 8.156, 18.982], [2.93, 2.494, 23.378], [4.644, 6.886, 19.122], [9.931, 2.497, 23.379], [10.189, 10.019, 14.631], [9.202, 2.205, 16.904], [1.176, 8.894, 23.805], [1.181, 5.082, 22.286], [1.377, 10.395, 15.865], [4.689, 0.991, 11.861], [2.933, 1.248, 21.791], [3.013, 1.671, 18.878], [3.088, 3.575, 19.698], [4.677, 3.641, 23.807], [2.933, 10.182, 19.454], [4.468, 5.11, 16.292], [9.934, 3.966, 21.992], [8.174, 1.204, 23.748], [9.794, 0.308, 17.648], [1.187, 6.454, 23.755], [1.18, 10.334, 22.278], [3.001, 4.557, 15.185], [2.935, 6.497, 21.799], [2.929, 9.222, 21.996], [9.93, 6.493, 21.801], [8.183, 6.453, 23.756], [10.448, 8.029, 18.892], [6.419, 0.881, 19.496], [6.429, 1.244, 21.792], [4.682, 8.891, 23.804], [6.432, 7.745, 23.383], [0.857, 8.391, 16.237], [5.853, 5.617, 17.996], [9.931, 7.75, 23.38], [5.618, 3.405, 16.605], [4.777, 10.354, 20.198], [6.429, 2.496, 23.376], [8.183, 5.083, 22.284], [4.681, 6.451, 23.76], [5.597, 0.517, 17.685], [4.399, 5.094, 20.133], [6.918, 10.356, 15.281], [1.126, 2.047, 12.966], [3.002, 8.088, 19.388], [3.229, 3.918, 17.748], [10.069, 7.915, 14.644], [0.556, 1.73, 15.832], [8.386, 4.353, 17.33], [8.655, 7.057, 16.073], [1.383, 7.359, 13.824], [8.153, 5.149, 15.269], [9.77, 1.354, 13.714], [7.56, 7.635, 17.675], [9.711, 3.699, 15.257], [3.582, 6.706, 17.344], [1.254, 3.852, 16.101], [7.786, 2.115, 18.487], [3.882, 1.269, 13.71], [6.039, 7.961, 14.945]]}, "structure_after_r2SCAN": {"cell_angstrom": [10.5, 10.5, 29.0], "elements": "O Si O Si O O O O O O Si O Si O O O O Si O Si O O O Si O O Si O O O O Si Si Si O O Si O Si O O O O O O O Si Si Si O Si O Si Si O Si O O O O Si O Si Si O O O O O O Si O O Hf O O O O O O O Hf O O Hf O O Hf Hf Hf Hf O O O O O Hf O O O O O Hf O Hf Hf Hf O Hf O Hf Hf O O O Hf O Hf Hf O O O O Hf O O O O O O Hf O O Hf O O Hf O O Hf Hf O O O Hg O O O Yb O O O O Yb Yb Hg O O Yb O Hg Hg", "tags": "100011000101101101011011100110011111000111001110001001111000010000000100112112122211122211122211212112212121122112112112212212222112221121122211111111111111111111", "positions_angstrom": [[1.094, 3.044, 10.3], [8.499, 0.38, 6.412], [6.005, 5.307, 8.004], [9.253, 5.872, 6.947], [7.109, 1.968, 12.013], [6.977, 3.686, 9.894], [2.183, 1.842, 8.193], [8.112, 10.235, 7.855], [0.698, 2.908, 6.272], [6.312, 8.928, 9.171], [9.8, 2.844, 7.12], [9.844, 6.036, 10.639], [0.983, 1.786, 9.293], [5.594, 0.103, 7.386], [3.006, 3.469, 12.011], [9.302, 0.236, 11.576], [1.512, 9.627, 7.861], [6.554, 8.418, 10.665], [10.091, 1.973, 8.456], [9.246, 7.294, 9.791], [4.389, 4.036, 9.758], [7.318, 10.379, 5.4], [6.42, 0.928, 9.764], [4.107, 4.419, 11.312], [6.619, 9.696, 11.699], [7.854, 5.862, 6.115], [1.434, 7.113, 6.098], [0.848, 9.099, 12.029], [2.942, 8.139, 9.798], [1.994, 0.681, 5.832], [9.397, 4.352, 7.486], [1.961, 8.663, 13.117], [-0.012, 9.907, 10.903], [1.383, 3.255, 11.883], [2.287, 9.842, 14.16], [5.326, 7.461, 11.022], [5.011, 2.874, 6.197], [5.503, 6.865, 5.897], [4.252, 7.87, 5.905], [7.878, 7.526, 10.652], [3.35, 8.295, 12.376], [0.996, 0.408, 10.115], [9.069, 6.907, 8.21], [4.816, 9.271, 5.189], [10.066, 8.677, 9.886], [3.411, 5.881, 11.285], [6.987, 3.538, 11.506], [2.5, 8.381, 8.253], [2.096, 2.129, 6.588], [8.59, 2.023, 6.39], [3.714, 7.447, 11.055], [5.71, 4.23, 5.616], [5.738, 3.947, 8.88], [9.605, 5.299, 12.07], [8.373, 4.162, 12.073], [6.177, 0.746, 11.36], [0.504, 4.547, 12.374], [1.685, 7.072, 7.717], [0.053, 6.23, 5.979], [9.991, 10.393, 6.106], [1.025, 9.971, 6.331], [5.588, 4.221, 12.046], [6.66, 10.376, 8.568], [6.28, 5.552, 6.403], [3.852, 8.416, 7.372], [5.303, 1.534, 5.315], [3.381, 3.003, 6.163], [5.571, 2.79, 7.742], [1.128, 8.597, 5.503], [2.889, 1.563, 15.49], [5.718, 0.02, 5.762], [2.946, 6.941, 5.412], [2.177, 9.782, 17.155], [6.658, 4.076, 18.3], [6.254, 9.137, 21.486], [9.091, 6.222, 13.29], [0.934, 10.354, 19.718], [6.252, 3.89, 21.487], [8.082, 4.834, 19.555], [8.005, 3.564, 23.298], [8.004, 8.816, 23.299], [4.502, 5.005, 21.781], [5.75, 5.962, 14.665], [1.137, 4.66, 19.637], [9.72, 9.868, 18.888], [9.753, 9.139, 21.482], [1.011, 1.122, 23.246], [8.003, 10.253, 21.772], [9.942, 4.905, 18.507], [4.176, 2.086, 16.929], [1.444, 7.619, 17.37], [9.756, 1.164, 21.291], [4.505, 1.122, 23.245], [2.75, 3.892, 21.488], [0.561, 5.782, 17.056], [7.887, 1.633, 14.988], [4.505, 10.252, 21.773], [5.145, 2.702, 18.897], [1.001, 3.562, 23.306], [-0.049, 3.244, 17.719], [7.893, 10.255, 19.596], [6.254, 6.415, 21.296], [2.753, 7.668, 22.877], [5.816, 8.201, 18.601], [2.753, 2.415, 22.873], [4.373, 6.886, 18.69], [9.754, 2.418, 22.874], [9.967, 10.147, 14.286], [8.986, 2.313, 16.573], [0.999, 8.815, 23.3], [1.003, 5.003, 21.78], [1.038, 10.542, 15.617], [4.681, 1.007, 11.834], [2.756, 1.168, 21.285], [2.794, 1.689, 18.473], [2.858, 3.583, 19.267], [4.499, 3.562, 23.301], [2.755, 10.191, 18.986], [4.304, 5.167, 15.874], [9.756, 3.887, 21.486], [7.996, 1.125, 23.243], [9.744, 0.39, 17.24], [1.01, 6.375, 23.249], [1.002, 10.255, 21.772], [2.854, 4.585, 14.772], [2.758, 6.418, 21.293], [2.752, 9.143, 21.491], [9.753, 6.414, 21.296], [8.005, 6.374, 23.251], [10.27, 8.034, 18.492], [6.233, 0.89, 19.048], [6.252, 1.165, 21.287], [4.505, 8.812, 23.299], [6.254, 7.666, 22.878], [0.428, 8.552, 15.952], [5.647, 5.667, 17.588], [9.754, 7.67, 22.875], [5.437, 3.462, 16.214], [4.596, 10.353, 19.722], [6.251, 2.417, 22.871], [8.005, 5.004, 21.778], [4.504, 6.372, 23.255], [5.426, 0.576, 17.226], [4.219, 5.058, 19.679], [6.511, 10.538, 14.917], [0.922, 2.03, 12.787], [2.748, 8.078, 18.959], [3.028, 3.964, 17.336], [9.774, 8.04, 14.296], [0.239, 1.898, 15.444], [8.184, 4.466, 17.008], [8.345, 7.163, 15.675], [1.289, 7.397, 13.857], [7.86, 5.252, 14.953], [9.442, 1.443, 13.349], [7.218, 7.742, 17.253], [9.507, 3.819, 15.037], [3.369, 6.74, 16.9], [1.149, 3.928, 15.795], [7.585, 2.18, 18.122], [3.699, 1.341, 13.591], [5.631, 8.12, 14.495]]}, "run_times": ["melt and quench of 2 cells with the learned potential PET-MAD, 64 runs (162 atoms): 2,066 to 5,110 s each on 4 vCPUs (AMD EPYC, Intel Xeon).", "r²SCAN relaxation in VASP, 114 runs (162 atoms): 1,235 to 19,064 s each on 16 vCPUs (AMD EPYC, Intel Xeon).", "HSE06 single point in VASP, 3 runs (162 atoms): 1,603 to 1,974 s each on 16 vCPUs (AMD EPYC)."]}